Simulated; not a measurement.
{"formula": "AgInO2", "space_group": "R-3m", "property": "core-level binding energy in X-ray photoemission", "of": {"line": "In 3d5/2"}, "method": {"name": "HSE06 without the valence electrons' spin–orbit coupling, with a core electron taken out of one atom in a supercell of 64 atoms, and the valence electrons relaxed (ΔSCF)", "program": "dft", "known_error": "In our tests without moments, this calculation in HSE06 put 15 measured lines of elements past Ti too low by 0.4 to 2.8 eV, so only differences between one element's crystals should be set against measurements."}, "notes": ["The hole leaves the supercell charged. The DFT code adds 0.41 eV for its periodic images, with the electrons' permittivity of 4.9 to 5.2 that it gives in r²SCAN.", "Counted from the valence band's top, an energy tells as much of that top as of the atom's charge, and a spectrum that is counted from the Fermi level would lie higher.", "The energies are the calculation's own, with no measured line to set their scale. In the supercell, the DFT code's search for a lower state of the electrons was off. Satellites, vibrations and surfaces are left out.", "The remaining notes are on the crystal's structure and ground state.", "r²SCAN puts Cu's and Ag's filled d levels too high, so such a compound's gap is typically 0.8 to 1.5 eV too narrow, and can close."], "values": {"binding_energy_from_the_valence_band_top_eV": 440.06, "counted_from": "the valence band's top"}, "structure": {"cell": {"a": 3.284, "c": 18.951}, "sites": [["Ag", "3a", 0, 0, 0], ["In", "3b", 0, 0, 0.5], ["O", "6c", 0, 0, 0.11]], "relaxed_in": "r²SCAN", "starting_structure": "a measured one from the Crystallography Open Database"}, "ground_state": {"method": "r²SCAN", "program": "dft", "energy_above_hull_meV_per_atom": 0, "magnetic_order": "none"}, "notes_on_the_results": {"notes": ["The same calculation in plain r²SCAN gives 443.07 eV. Part of that difference is the core's own, and alike in all of the element's crystals."]}, "run_times": {"this_property": ["HSE06 single point (4 atoms, 432 k-points): 11 s on 16 vCPUs (AMD EPYC).", "r²SCAN DFPT permittivity and Born charges with their ground state (4 atoms, 578 k-points, further k-points of its own for the field's response): 30 s on 4 vCPUs (AMD EPYC).", "pydefect, image-charge correction: 2 s on 4 vCPUs (AMD EPYC).", "HSE06 ΔSCF core-level binding energy from a ground state and a spin-polarised core-hole run (64 atoms, 3×3×3 k-mesh): 29 min on 32 vCPUs (AMD EPYC).", "r²SCAN single point (4 atoms, 432 k-points): 3 s on 4 vCPUs (AMD EPYC).", "r²SCAN ΔSCF core-level binding energy from a ground state and a spin-polarised core-hole run (64 atoms, 3×3×3 k-mesh): 46 s on 16 vCPUs (AMD EPYC).", "Together these used 16 vCPU-hours."]}}